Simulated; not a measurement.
{"formula": "K2PaPo3", "space_group": "C2/m", "property": "relaxed structure and formation energy", "method": {"name": "r²SCAN+rVV10", "program": "dft", "known_error": "On compounds of Pa to Cm in our tests, with or without rVV10, it missed over 50 measured formation enthalpies by 0.07 to 0.08 eV per atom and 147 volumes by 2.2% on average."}, "notes": ["A learned potential took the relaxation's first steps, and DFT finished it. No distortion of lower symmetry was looked for, except any that an order of spins or orbitals brings, so the crystal may be unstable against one.", "The values with spin–orbit coupling rest on a further run, with no atom moved and the spins started along c. All the others leave it out. With Pa to Cm we haven't tested the coupling's effect on the formation energy against measurement, and it can differ much between functionals and between programs.", "The hull is built from a list of measured and predicted phases of these elements, in the same method. Most of those were relaxed by a learned potential and then loosely by DFT, which in a few left the potential's cell as it was.", "In our tests the cohesive energies of Th to Cm missed by up to 1 eV per atom.", "Without spin–orbit coupling, which lowers free atoms of Tl, Pb, Bi and Po, the cohesive energy is too high.", "The density takes Po's mass number as 209.", "A label such as K1 counts that element's sites, in the structure's order.", "Our list of phases has no other structure of this formula, so none was compared.", "Nearly all the compounds of Po from which the hull is built are copies of like elements' compounds, so a missing competing phase is likelier than usual.", "Few compounds of Pa have been made, so a missing competing phase is likelier than usual.", "A partly filled 5f shell has several states in r²SCAN, and a calculation can end in one that is up to 0.1 eV per atom above the lowest, with another gap and another ranking of the magnetic orders.", "The moments on protactinium are the spins alone, without the orbital moment, which opposes the spin and is usually as large or larger. The real moments on protactinium, and their order, may be quite different, or they may vanish.", "With moments on an open 5f shell, the gap in r²SCAN+rVV10 was typically one to two thirds of HSE06's in our tests, both without spin–orbit coupling, which may narrow them.", "With spin–orbit coupling a gap in r²SCAN+rVV10 is usually too narrow, so it needn't be nearer the real one than the gap without.", "r²SCAN+rVV10 can choose the wrong magnetic order, or give one to a crystal that really has none."], "structure": {"cell": {"a": 8.247, "b": 14.282, "c": 8.652, "beta": 108.62}, "sites": [["K", "2a", 0, 0, 0], ["K", "2d", 0, 0.5, 0.5], ["K", "4g", 0, 0.3452, 0], ["Pa", "4h", 0, 0.1683, 0.5], ["Po", "4i", 0.2107, 0, 0.7161], ["Po", "8j", 0.2435, 0.1815, 0.2783]], "relaxed_in": "r²SCAN+rVV10", "before_relaxation": {"source": "a guess, made by putting other elements into another crystal's structure, with its cell estimated from like compounds, by learned potentials and a fit to DFT's volumes", "space_group": "C2/m", "cell": {"a": 8.329, "b": 14.421, "c": 8.873, "beta": 108.46}, "sites": [["K", "2a", 0, 0, 0], ["K", "2d", 0, 0.5, 0.5], ["K", "4g", 0, 0.3457, 0], ["Pa", "4h", 0, 0.1682, 0.5], ["Po", "4i", 0.2062, 0, 0.7139], ["Po", "8j", 0.2412, 0.1846, 0.2816]]}}, "values": {"formation_energy_eV_per_atom": -1.008, "energy_above_hull_meV_per_atom": 0, "cohesive_energy_eV_per_atom": 3.68, "band_gap_eV": 0.96, "gap_is_direct": true, "least_direct_gap_eV": 0.96, "density_g_per_cm3": 6.44, "volume_Å3_per_atom": 40.24, "magnetic_order": "antiferromagnetic", "kind_of_order_is_decided_in_this_method": true, "net_moment_μB_per_formula_unit": 0.0, "formation_energy_with_spin_orbit_eV_per_atom": -0.927, "band_gap_with_spin_orbit_eV": 0.72, "dimensions_of_bonding": 3, "is_polar": false, "nearest_neighbours_Å": {"Pa–Po": 3.19, "K–Po": 3.43}, "neighbours": {"K1": "6 Po (2 at 3.43 and 4 at 3.67 Å) [octahedron, angles 80 to 100°]", "K2": "6 Po (2 at 3.47 and 4 at 3.50 Å) [octahedron, angles 84 to 96°]", "K3": "6 Po (2 at 3.49, 2 at 3.59 and 2 at 3.70 Å) [octahedron, angles 79 to 104°]", "Pa": "6 Po (4 at 3.19 and 2 at 3.20 Å) [octahedron, angles 82 to 95°]", "Po1": "2 Pa at 3.20 Å and 4 K (1 at 3.43, 1 at 3.47 and 2 at 3.59 Å)", "Po2": "2 Pa at 3.19 Å and 4 K at 3.49 to 3.70 Å"}, "lowest_mixture_of_other_formulas": [{"formula": "K2Pa2Po5", "space_group": "Cmce", "share_of_atoms": 0.75, "formation_energy_eV_per_atom": -0.894, "structure_is_by_analogy": true}, {"formula": "K2Po", "space_group": "Pnma", "share_of_atoms": 0.25, "formation_energy_eV_per_atom": -1.07, "structure_is_by_analogy": true}], "energy_above_that_mixture_meV_per_atom": -70}, "notes_on_the_results": {"notes": ["The formation energy is relative to bcc K, tetragonal Pa and simple cubic Po.", "The relaxed crystal is itself among the listed phases, one built by analogy with a form of K₂UTe₃.", "Polonium and protactinium have no stable isotopes, so this crystal is radioactive.", "The band gap is direct, at the zone-boundary point k = (0.5, 0.5, −0.5). The valence bands are as high at the zone-boundary point k = (0, 1, 0), to within 0.01 eV. Here k is in the reciprocal axes of the conventional cell.", "Spin–orbit coupling changes the gap by at most a third, and on average narrows the direct gaps by under a third of the least one, so the bands are taken not to be inverted by it."]}, "run_times": {"relaxation_and_ground_state": ["The learned potential PET-MAD, first guess at the structure, which DFT may not use (12 atoms): 10 s on 4 vCPUs (Intel Xeon).", "r²SCAN+rVV10 single point (12 atoms, 3×3×3 k-mesh, spin-polarised): 96 s on 4 vCPUs (AMD EPYC).", "r²SCAN+rVV10 single point, 17 runs (light settings): from 25 s (12 atoms, 100 k-points) to 5.7 min (24 atoms, 64 k-points, spin-polarised) on 16 vCPUs, summing to 31 min.", "r²SCAN+rVV10 relaxation, 5 runs (12 atoms, spin-polarised): from 3.6 min (100 k-points, 2 steps) to 11 min (36 k-points, 14 steps) on 16 vCPUs (Intel Xeon), summing to 35 min.", "r²SCAN+rVV10 single point with band energies, 3 runs (12 atoms, spin-polarised): from 85 s (3×3×3 k-mesh, bands at 12 k-points) to 6.1 min (100 k-points, bands at 49 k-points) on 16 vCPUs (Intel Xeon), summing to 13 min.", "r²SCAN+rVV10+SOC single point with band energies, 2 runs (12 atoms, 3×3×3 k-mesh): 12 min (bands at 12 k-points) and 34 min (with a search for the band edges over many further k-points) on 16 vCPUs (Intel Xeon).", "Together these used 33 vCPU-hours."]}}